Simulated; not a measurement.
{"formula": "Ge8Se7S", "space_group": "P-1", "property": "effective masses", "method": {"name": "r²SCAN+rVV10 without spin–orbit coupling or phonons, as the bare bands' conductivity masses, averaged over each edge's carriers at 300 K", "program": "The DFT code and BoltzTraP2 26.3.1", "known_error": "In our tests against HSE06 with spin–orbit coupling, r²SCAN's mean masses were 8% off for the electrons of 12 semiconductors and 13% off for the holes of nine, which were mostly too light."}, "notes": ["A carrier's mass is the harmonic mean over directions.", "The distance to the next band is the least at one k-point, among the states within 0.1 eV of the edge.", "The calculated cell is nearly 4 copies of a smaller one. That folds the bands, so the next band can be the same one, brought from another wavevector."], "caution": "The crystal's structure or ground state is in some doubt; see the notes after the results.", "values": {"electron_mass_mₑ": 0.27, "electron_masses_by_direction_mₑ": {"normal to the ab plane": 0.11, "at 30° from the normal to the bc plane": 0.99, "at 28° from b": 1.1}, "electron_mass_within_layers_mₑ": 1.0, "electron_density_of_states_mass_mₑ": 0.7, "effective_density_of_conduction_states_at_300_K_per_cm3": 1.5e+19, "distance_to_the_next_conduction_band_eV": 0.27, "hole_mass_mₑ": 1.1, "hole_masses_by_direction_mₑ": {"at 3° from the normal to the ab plane": 0.67, "at 31° from the normal to the bc plane": 1.3, "at 30° from b": 1.7}, "hole_mass_within_layers_mₑ": 1.5, "hole_density_of_states_mass_mₑ": 1.3, "effective_density_of_valence_states_at_300_K_per_cm3": 3.7e+19, "distance_to_the_next_valence_band_eV": 0.4}, "structure": {"cell": {"a": 8.805, "b": 8.805, "c": 11.539, "alpha": 73.81, "beta": 73.65, "gamma": 62.17}, "sites": [["Ge", "2i", 0.088, 0.2162, 0.1227], ["Ge", "2i", 0.0898, 0.4721, 0.6256], ["Ge", "2i", 0.1533, 0.0244, 0.8768], ["Ge", "2i", 0.1587, 0.7781, 0.3762], ["Ge", "2i", 0.3332, 0.7267, 0.6297], ["Ge", "2i", 0.3495, 0.4641, 0.1214], ["Ge", "2i", 0.4004, 0.2845, 0.8785], ["Ge", "2i", 0.409, 0.0274, 0.3754], ["Se", "2i", 0.0305, 0.5211, 0.1459], ["Se", "2i", 0.1023, 0.0964, 0.3512], ["Se", "2i", 0.1471, 0.1537, 0.6481], ["Se", "2i", 0.2808, 0.7701, 0.1469], ["Se", "2i", 0.358, 0.3437, 0.3496], ["Se", "2i", 0.3936, 0.4076, 0.6505], ["Se", "2i", 0.4698, 0.9778, 0.8529], ["S", "2i", 0.2156, 0.7361, 0.8467]], "relaxed_in": "r²SCAN+rVV10", "starting_structure": "an ordered model of a disordered alloy, made by putting other elements into a structure from the Materials Project or the Crystallography Open Database and relaxing it with the learned potential PET-OMat"}, "ground_state": {"method": "r²SCAN+rVV10", "program": "dft", "energy_above_hull_meV_per_atom": 30, "magnetic_order": "none"}, "notes_on_the_results": {"notes": ["The remaining notes are on the crystal's structure and ground state.", "At its size, the gap in r²SCAN+rVV10 is typically 20 to 40% too narrow, by our tests, and can be under half the real one."]}, "run_times": {"this_property": ["r²SCAN+rVV10 single point with band energies, 6 runs (32 atoms, 18 k-points): from 35 s (bands at 42 k-points) to 2.5 min (bands at 320 k-points) on 16 vCPUs (AMD EPYC), summing to 8.7 min.", "BoltzTraP2, band interpolation and Boltzmann transport (32 atoms, 7 bands, 732 irreducible k-points): 28 s on 4 vCPUs (AMD EPYC).", "Together these used 2.3 vCPU-hours."]}}